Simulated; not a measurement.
{"formula": "RhIrIn4", "space_group": "P4/mmm", "property": "Bader charges", "method": {"name": "r²SCAN, with Bader's analysis of the density", "program": "our DFT code", "known_error": "In our tests on over 100 crystals, our DFT code's and VASP's mean charges of an element differed by 0.01 e in the median, and by about 0.3 e at most, in perchlorates, where our DFT code's match a calculation with all the electrons."}, "notes": ["A Bader charge is not an oxidation state: in a salt it's usually smaller, and in an alloy it also counts how the atoms share the space.", "Our own script averages the atoms' charges, and gives any maximum of the density on a bond between two like atoms of a non-metal or metalloid to those atoms.", "Electrons between the atoms, as in an electride, count as an atom's unless the density has a maximum there.", "The values leave out spin–orbit coupling."], "structure": {"cell": {"a": 4.612, "c": 6.001}, "sites": [["Rh", "1a", 0, 0, 0], ["Ir", "1b", 0, 0, 0.5], ["In", "4i", 0, 0.5, 0.2492]], "relaxed_in": "r²SCAN", "starting_structure": "a calculated one from the Alexandria database"}, "values": {"mean_charges_e": {"Rh": -0.79, "Ir": -1.2, "In": 0.5}, "mean_basin_volumes_Å3": {"Rh": 19.7, "Ir": 23.0, "In": 21.2}}, "ground_state": {"method": "r²SCAN", "program": "our DFT code", "energy_above_hull_meV_per_atom": 33, "magnetic_order": "none"}, "run_times": {"this_property": ["Our DFT code, r²SCAN single point with Bader charges (6 atoms, 720 k-points): 18 s on 4 vCPUs (AMD EPYC)."]}}